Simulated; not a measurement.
{"reaction": "Rh(allyl)(CO)2 + H2 → RhH(CO)2 + propene", "what": "Exchange of allyl in (allyl)dicarbonylrhodium with H2, in the gas", "ligands": {"allyl": "allyl", "CO": "carbonyl"}, "about": "Each species is calculated as one uncharged molecule in vacuum, in its lowest form found, whatever its form in a real solid, liquid or vapour. Molecules are chosen to fill series, and some have never been made.", "series": ["Exchange of X in Rh(CO)2X with H2, in the gas"], "method": {"program": "The DFT code, in Gaussian basis sets, with all electrons and scalar relativity (X2C).", "structures": "Shapes, conformers and spins were searched with the learned potential OrbMol-v2. The lowest few of each spin were then relaxed in PBE0-D3(BJ), which also gave the harmonic vibrations. That used x2c-TZVPPall on C and H, and the energies' basis on other atoms.", "energies": "Single points on those structures, each with a search for lower electronic states, in x2c-TZVPPall (quadruple zeta from K on) with added diffuse functions, and with no counterpoise correction. Open shells are unrestricted, and so is a singlet where that lowers it. Each species has the spin that is lowest in ωB97M-V, which is the main method. ωB97M(2) is a double hybrid. Its second-order term can fail badly for a partly filled d shell, above all in the first row.", "CCSD(T)": "On restricted Hartree–Fock orbitals, in x2c-TZVPPall, plus MP2's change on going to x2c-QZVPPall with added diffuse functions. Hf to Hg instead have cc-pwCVTZ-PP and cc-pwCVQZ-PP, with core potentials. The valence is correlated, with any shells just under it, and the rest is frozen. It isn't extrapolated to a complete basis.", "thermal_terms": "An ideal gas at 1 bar, of rigid rotors with PBE0-D3(BJ)'s unscaled harmonic vibrations. The entropy of modes under about 100 cm⁻¹ is damped by Grimme's formula. Only one conformer counts, so entropies and free energies of floppy molecules are rough. All the methods share these terms, and the spin–orbit shift.", "charges_and_bond_orders": "Intrinsic charges and spin populations come from the DFT code's own form of intrinsic atomic orbitals, and bond orders are Wiberg–Mayer indices in similar orbitals.", "spin_orbit_coupling": "Its shift is that of self-consistent two-component PBE0, in a triple-zeta basis with spin–orbit core potentials on heavy atoms. A light degenerate radical has its first-order lowering instead, and a free F, Cl or Br atom has its hydride's shift plus that lowering (an atom's from the DFT code's built-in PBE atom)."}, "check_against_measurements": "This reaction counts as unchecked, as the check had too few cases like it. On 30 measured exchange enthalpies (nearly all the mean, per ligand, of replacing all of a centre's halides, methyls or hydrides with HF or water), ωB97M-V is off by a mean of 5 kJ/mol (11%), and passes the marks that were set beforehand.", "check_of_the_search": "Of 139 random reactions that were searched again, with 2.5 times the effort and other random starts, 0 of 263 species and 2 of 32 saddles came out over 4 kJ/mol lower. The largest fall in a barrier was 41 kJ/mol (13%). The reaction enthalpies moved by a mean of 0.1 kJ/mol (0.04%). That leaves out 1 whose repeat hadn't ended.", "products_less_reactants": {"enthalpy_at_298_K_kJ_per_mol": {"ωB97M-V": 99.4, "PBE0-D3(BJ)": 103.3, "r²SCAN-D4": 115.4, "ωB97M(2)": 124.0, "CCSD(T)": 112.1}, "agreement": "The 5 values agree on its sign. They span 25 kJ/mol, or 25% of ωB97M-V's.", "its_parts_kJ_per_mol": {"ωB97M-V electronic energy": 88.5, "spin–orbit shift": -0.1, "PBE0-D3(BJ) zero-point energy": 14.0, "heating to 298 K": -3.1}, "PBE0-D3(BJ)_entropy_at_298_K_J_per_mol_K": 75, "ωB97M-V_Gibbs_energy_at_1_bar_kJ_per_mol": {"298 K": 77, "500 K": 62, "700 K": 48}, "D3(BJ)_dispersion's_part_of_PBE0's_value_kJ_per_mol": 10.0}, "barrier": {"path": "One step, in the reactant's spin, in which one molecule of the co-reactant binds to the centre, and passes a hydrogen to the leaving ligand's donor atom. No other mechanism was searched, and one may be faster. Oxidative addition followed by reductive elimination, a common path on a centre with d electrons to spare, wasn't searched.", "no_result": "The learned potential OrbMol-v2 found a saddle point, but neither PBE0-D3(BJ) nor ωB97M-V gave one from it that joins these reactants and products. That doesn't show that there is none."}, "species": [{"species": "Rh(allyl)(CO)2", "name": "(allyl)dicarbonylrhodium", "formula": "C5H5O2Rh", "spin": "singlet", "spins_tried": ["singlet", "triplet"], "starts_relaxed": {"by the learned potential": 30, "by DFT, until clearly higher": 5}, "in_PBE0-D3(BJ)": {"bonds_to_the_centre": [{"ligand": "allyl", "count": 1, "binds": "by 3 of its 3 possible donor atoms", "distances_Å": {"Rh–C": [2.173, 2.178, 2.178]}, "sum_of_those_bonds'_orders": 1.0, "ligand's_intrinsic_charge_e": -0.26}, {"ligand": "CO", "count": 2, "distances_Å": {"Rh–C": 1.874}, "bond_order": 0.93, "relaxed_force_constant_N_per_m": 288, "ligand's_intrinsic_charge_e": -0.06}], "angles_degrees": {"C–Rh–C": [97], "C–Rh–allyl": [131, 132]}, "centre's_charge_e": {"intrinsic": 0.37, "Bader": 0.41}, "dipole_moment_D": 2.3, "highest_filled_level_eV": -6.64, "orbital_gap_eV": 4.95, "zero_point_energy_kJ_per_mol": 229.6, "entropy_at_298_K_J_per_mol_K": 391, "strongest_harmonic_infrared_bands_[cm⁻¹,km/mol]": [[498, 81], [572, 65], [939, 15], [2104, 1045], [2159, 726]], "atoms_Å": "Rh 0.000 0.000 0.000; C 1.249 -0.836 1.576; C 2.029 -0.650 0.425; C 1.629 -1.205 -0.800; H 1.489 -0.287 2.477; H 0.716 -1.772 1.724; H 2.775 0.138 0.422; H 1.122 -2.166 -0.819; H 2.158 -0.937 -1.704; C -1.234 0.884 1.099; O -1.976 1.426 1.771; C -0.794 0.462 -1.633; O -1.268 0.746 -2.629"}}, {"species": "H2", "name": "hydrogen", "formula": "H2", "smiles": "[H][H]", "spin": "singlet"}, {"species": "RhH(CO)2", "name": "dicarbonylhydridorhodium", "formula": "C2HO2Rh", "spin": "singlet", "spins_tried": ["singlet", "triplet"], "starts_relaxed": {"by the learned potential": 22, "by DFT, until clearly higher": 11}, "in_PBE0-D3(BJ)": {"bonds_to_the_centre": [{"ligand": "H", "count": 1, "distances_Å": {"Rh–H": 1.515}, "bond_order": 0.87, "relaxed_force_constant_N_per_m": 295, "ligand's_intrinsic_charge_e": -0.01}, {"ligand": "CO", "count": 2, "distances_Å": {"Rh–C": 1.893}, "bond_order": 0.87, "relaxed_force_constant_N_per_m": 237, "ligand's_intrinsic_charge_e": -0.06}], "angles_degrees": {"C–Rh–C": [154], "C–Rh–H": [82]}, "centre's_charge_e": {"intrinsic": 0.12, "Bader": 0.26}, "dipole_moment_D": 1.54, "highest_filled_level_eV": -6.61, "orbital_gap_eV": 3.95, "zero_point_energy_kJ_per_mol": 60.6, "entropy_at_298_K_J_per_mol_K": 331, "strongest_harmonic_infrared_bands_[cm⁻¹,km/mol]": [[164, 12], [416, 108], [2105, 1925], [2185, 63], [2248, 22]], "atoms_Å": "Rh 0.000 0.000 0.000; H 1.392 -0.580 -0.145; C 0.860 1.545 -0.677; O 1.507 2.430 -0.972; C -0.192 -1.450 1.201; O -0.146 -2.276 1.980"}}, {"species": "propene", "name": "propene", "formula": "C3H6", "smiles": "C=CC", "spin": "singlet"}], "run_times": ["search over shapes, conformers and spins, with the learned potential OrbMol-v2, 4 runs (2 to 13 atoms): 10 to 64 s each on 4 vCPUs (AMD EPYC, Intel Xeon).", "PBE0-D3(BJ) relaxations and vibrations, in the DFT code (13 atoms): 369 s on 8 vCPUs (AMD EPYC).", "single points in four functionals, with PBE0's charges and bond orders, in the DFT code (13 atoms): 99 s on 8 vCPUs (AMD EPYC).", "PBE0-D3(BJ) relaxations and vibrations, in the DFT code, 3 runs (2 to 9 atoms): 3 to 1,286 s each on 4 vCPUs (AMD EPYC).", "single points in four functionals, with PBE0's charges and bond orders, in the DFT code, 3 runs (2 to 9 atoms): 10 to 144 s each on 4 vCPUs (AMD EPYC).", "PBE0 single points without and with spin–orbit coupling, in the DFT code, 4 runs (2 to 13 atoms): 3 to 10 s each on 4 vCPUs (AMD EPYC).", "CCSD(T) in a triple-zeta basis, and MP2 in a quadruple-zeta one, in the DFT code (13 atoms): 149 s on 16 vCPUs (AMD EPYC).", "CCSD(T) in a triple-zeta basis, and MP2 in a quadruple-zeta one, in the DFT code (2 atoms): 3 s on 4 vCPUs (AMD EPYC).", "CCSD(T) in a triple-zeta basis, and MP2 in a quadruple-zeta one, in the DFT code, 2 runs (6 to 9 atoms): 7 to 28 s each on 8 vCPUs (AMD EPYC).", "search for the saddle point, with the learned potential OrbMol-v2 (15 atoms): 162 s on 4 vCPUs (AMD EPYC).", "PBE0-D3(BJ) saddle search and vibrations, in the DFT code (15 atoms): 433 s on 8 vCPUs (AMD EPYC).", "ωB97M-V saddle search, relaxations and vibrations, in the DFT code (15 atoms): 539 s on 16 vCPUs (AMD EPYC)."]}